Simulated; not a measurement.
{"property": "XPS core-level shifts at a defect", "host": "Hf₀.₅Zr₀.₅O₂ in hafnia's polar orthorhombic form, with Hf and Zr in alternate (001) planes", "formula": "HfZrO4", "space_group": "Pc", "defect": "Ga on a site of Hf next to Ga on a site of Hf", "symbol": "Ga_Hf–Ga_Hf(-2)", "charge": -2, "series": ["Core-level shifts of Ga in Hf₀.₅Zr₀.₅O₂ in hafnia's polar orthorhombic form, with Hf and Zr in alternate (001) planes", "Core-level shifts of the host's atoms around a guest on a site of Hf next to Ga on a site of Hf in Hf₀.₅Zr₀.₅O₂ in hafnia's polar orthorhombic form, with Hf and Zr in alternate (001) planes"], "method": "Every value is calculated by DFT, and not measured, in the plane-wave PAW program VASP 6.6.1. The cell has 144 sites, on a lattice from r²SCAN in our DFT code, with one mean-value k-point, a cutoff of 410 eV, a finer grid for the density than usual and the PAW files Ga_d_GW, Hf_sv_GW, O and Zr_sv. The start is the lowest state of this charge in an earlier search of many sites, shapes and spins, in r²SCAN and HSE06. Its relaxation is in the meta-GGA r²SCAN, as a closed shell. That state's bonds, charges and core levels are used to choose at most three atoms, within 5.5 Å of the defect. On that structure, r²SCAN, the screened hybrid HSE06 and the GGA PBEsol give each one's binding energy as the difference of two total energies (ΔSCF), without and with a whole core hole. Its electron leaves the cell, the valence electrons relax, and the atoms and the other core electrons are held. The hole has no spin, and there is no spin–orbit coupling. Such an energy holds a constant of the PAW file, so only its shift is given, from a reference in the same supercell. Our own code aligns each cell with the perfect one by its far atoms' core levels, and takes out the potential of a charged defect's images, as Kumagai and Oba's point charges (Phys. Rev. B 89, 195205) in the crystal's calculated static permittivity. Bader charges are from critic2, with the smooth valence density summed in the whole density's basins, so they can differ from all-electron ones. The warm-ups start from neutral atoms' density, which in a charged cell draws a harmless warning from VASP's mixer (BRMIX).", "definitions": "A positive shift is to a higher binding energy. It's that between two peaks of one sample, with one Fermi level, in the limit of few defects. A defect that moves the Fermi level also moves all the peaks together, which isn't counted. A charged defect's own potential is counted, with no screening by free carriers or by a nearby defect of the other sign. The initial-state part is from the Kohn–Sham core level in the ground state, and the screening part is the rest, which is negative where the electrons screen the hole better than at the reference. The final state is the one that an SCF with a closed shell reached, and there are no satellites, widths or intensities. Few atoms lie beside a dilute defect, so a shift doesn't show that its peak could be seen. A small v is a vacancy.", "lab_check": "This method missed its lab check, whose mark was a mean miss of 25%. On 36 shifts of a host's atom with one or two known bonds changed, r²SCAN's mean miss was 0.63 eV, or 56% of the measured shifts' mean size (59% in HSE06 and 52% in PBEsol). Of the 34 that were measured at 0.3 eV or more, it gave 33 the right sign and 1 almost no shift, but it gave the smaller shift of Si–H in silicon the wrong sign. All are lines of O, C, Si, Ge or As, so no metal's line was checked, and none was measured at a lone defect in a bulk crystal. They are of the same bond at a surface, at an interface or in a film, where its strain, screening and charge differ. Our shift was too large in 13 of the 14 where our defect was charged (mostly O–H), and too small in 15 of the 22 where it was neutral. On 6 shifts between two forms of a guest, mostly in heavily doped or implanted samples, r²SCAN's mean miss was 2.55 eV (89%), with every sign right. Most of that miss is from two shifts in SiO₂ between forms of opposite charge, which it made about 2.5 times too large.", "known_error": "In our tests in r²SCAN, a cell about twice as large moved 35 shifts at 16 charged defects by a mean 0.02 eV (1.5% of their mean size) and at most 0.08, and 12 shifts at 6 neutral ones by a mean 0.04 eV (6%) and at most 0.15, at a deep defect in silicon. A cutoff of 600 eV with harder PAW files for the light elements moved 20 shifts by a mean 0.01 eV (0.7%). Like atoms' core levels in the perfect cells differ by up to 0.04 eV, and mostly by under 0.01, so a shift of under 0.1 eV means little. Searching 61 defects again, with three times the random moves, found a lower state at 7 of their 183 stable charges (4%).", "lines": [{"line": "Ga 2p", "atom": "Ga1", "which": "the defect's own Ga", "neighbours_in_r²SCAN": "6 O at 1.94 to 2.28 Å", "Bader_charge_in_r²SCAN_e": 1.97, "against": "the line of Ga_Hf(-1) in the same crystal", "shift_eV": {"r²SCAN": -0.19, "HSE06": -0.2, "PBEsol": -0.17}, "agreement_between_methods": "The three methods agree on the sign. They span 0.03 eV, or 16% of their mean size.", "parts_in_r²SCAN_eV": {"initial_state": -0.19, "screening": 0.0}, "alignment_and_images_included_in_r²SCAN_eV": -0.2, "reference_sites_in_r²SCAN": [{"neighbours": "6 O at 1.95 to 2.25 Å", "Bader_charge_e": 1.98}]}, {"line": "Ga 2p", "atom": "Ga2", "which": "the defect's own Ga", "neighbours_in_r²SCAN": "6 O at 1.92 to 2.26 Å", "Bader_charge_in_r²SCAN_e": 1.99, "against": "the line of Ga_Hf(-1) in the same crystal", "shift_eV": {"r²SCAN": -0.43, "HSE06": -0.45, "PBEsol": -0.39}, "agreement_between_methods": "The three methods agree on the sign. They span 0.06 eV, or 14% of their mean size.", "parts_in_r²SCAN_eV": {"initial_state": -0.45, "screening": 0.02}, "alignment_and_images_included_in_r²SCAN_eV": -0.2, "reference_sites_in_r²SCAN": [{"neighbours": "6 O at 1.95 to 2.25 Å", "Bader_charge_e": 1.98}]}, {"line": "O 1s", "atom": "O3", "which": "the O whose bonds the defect changes most, or one of several such, which is on or near a site of its own, 1.9 Å from the nearest part of the defect", "neighbours_in_r²SCAN": "1 Ga at 1.92 Å and 2 Zr at 2.02 to 2.16 Å", "Bader_charge_in_r²SCAN_e": -1.28, "against": "the line of O on the same kind of site in the perfect crystal", "shift_eV": {"r²SCAN": -1.02, "HSE06": -1.08, "PBEsol": -0.97}, "shift_from_the_mean_line_of_all_its_sites_eV": {"r²SCAN": -0.79, "HSE06": -0.84, "PBEsol": -0.74}, "agreement_between_methods": "The three methods agree on the sign. They span 0.11 eV, or 11% of their mean size.", "parts_in_r²SCAN_eV": {"initial_state": -0.92, "screening": -0.1}, "alignment_and_images_included_in_r²SCAN_eV": -0.41, "reference_sites_in_r²SCAN": [{"share": 0.25, "neighbours": "2 Hf at 2.12 to 2.24 Å and 2 Zr at 2.15 to 2.26 Å", "Bader_charge_e": -1.34, "shift_from_the_mean_eV": 0.21}, {"is_this_atom's": true, "share": 0.25, "neighbours": "2 Hf at 2.13 to 2.25 Å and 2 Zr at 2.13 to 2.26 Å", "Bader_charge_e": -1.35, "shift_from_the_mean_eV": 0.23}, {"share": 0.25, "neighbours": "2 Hf at 2.04 to 2.13 Å and 1 Zr at 2.17 Å", "Bader_charge_e": -1.33, "shift_from_the_mean_eV": -0.22}, {"share": 0.25, "neighbours": "2 Zr at 2.04 to 2.16 Å and 1 Hf at 2.13 Å", "Bader_charge_e": -1.32, "shift_from_the_mean_eV": -0.22}]}], "structure_in_r²SCAN": {"shape": "One Ga lies on a 7-fold site of Hf, with 6 O at 1.94 to 2.28 Å. One Ga lies on a 7-fold site of Hf, with 6 O at 1.92 to 2.26 Å. Those two atoms are 3.69 Å apart.", "largest_force_eV_per_Å": 0.03, "triplet_above_the_closed_shell_at_this_structure_and_k_point_eV": 4.58, "nearest_and_most_shifted_atoms": {"columns": "atom, x, y and z (Å from the defect's middle), Bader charge (e), and initial-state shift (eV; Ga 2p, Hf 4f, O 1s and Zr 3d) from its own site in the perfect crystal, or for one of the defect's own atoms from its reference", "rows": ["Ga1 1.315 1.293 0.018 +1.97 -0.19", "Ga2 -1.315 -1.293 -0.018 +1.99 -0.45", "O3 -0.719 -0.163 -1.451 -1.28 -0.92", "O4 0.319 2.729 -0.831 -1.33 -0.20", "O5 -2.317 -2.771 -0.813 -1.32 -0.26", "O6 -0.865 -2.144 1.704 -1.32 -0.21", "O7 1.767 2.179 1.722 -1.32 -0.28", "O8 -0.046 0.244 1.050 -1.31 -0.50", "O9 -2.731 -0.236 1.016 -1.33 -0.35", "O10 2.122 -0.068 -1.286 -1.35 -0.39", "O11 2.950 2.242 -0.832 -1.31 -0.36", "O12 0.324 -2.296 -0.839 -1.31 -0.50", "O13 2.559 -0.202 1.214 -1.32 -0.45", "O14 -3.268 0.039 -1.528 -1.27 -0.89", "O15 -0.886 2.889 1.722 -1.32 -0.23", "O16 -3.514 -2.891 1.731 -1.31 -0.17", "Zr17 -1.759 1.134 -2.591 +2.67 -0.59", "Hf18 -4.082 1.180 -0.113 +2.65 -0.53", "Zr19 -4.388 -1.179 -2.648 +2.66 -0.49"]}, "references": {"Ga_Hf(-1)": "One Ga lies on a 7-fold site of Hf, with 6 O at 1.95 to 2.25 Å."}, "primitive_cell_Å": ["0.0000 5.0511 0.0000", "-0.0077 0.0000 5.0781", "5.2654 0.0000 -0.0080"], "supercell_matrix": [[-2, 1, -1], [1, -2, -1], [-1, -2, 1]], "nearest_image_Å": 12.5}, "run_times": ["r²SCAN relaxation in VASP, with core levels and a triplet's single point, 2 runs (144 atoms): 773 to 1,425 s each on 16 vCPUs (AMD EPYC).", "r²SCAN relaxation of the perfect cell in VASP, with core levels (144 atoms): 273 s on 16 vCPUs (Intel Xeon).", "r²SCAN single point in VASP, and its Bader charges in critic2, 3 runs (144 atoms): 282 to 451 s each on 16 vCPUs (AMD EPYC, Intel Xeon).", "r²SCAN single points without a core hole and with each, in VASP, from a semilocal warm-up, 3 runs (144 atoms): 418 to 1,132 s each on 16 vCPUs (AMD EPYC, Intel Xeon).", "HSE06 single point without a core hole, in VASP, from a semilocal warm-up, 3 runs (144 atoms): 1,394 to 2,052 s each on 16 vCPUs (AMD EPYC, Intel Xeon).", "HSE06 single point with a core hole, in VASP, from a semilocal warm-up, 8 runs (144 atoms): 1,337 to 1,875 s each on 16 vCPUs (AMD EPYC, Intel Xeon).", "PBEsol single points without a core hole and with each, in VASP, from a semilocal warm-up, 3 runs (144 atoms): 339 to 789 s each on 16 vCPUs (AMD EPYC, Intel Xeon).", "PBEsol single point without a core hole, in VASP, from a semilocal warm-up (144 atoms): 182 s on 16 vCPUs (AMD EPYC)."]}